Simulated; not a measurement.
{"formula": "BaFe2P2", "space_group": "I4/mmm", "property": "pair of antisites", "of": {"defect": "Ba and Fe on each other's sites", "ends_as": "another defect, in which an exchanged atom lies far from the site that it was given", "charge": 0}, "method": {"name": "r²SCAN supercell, relaxed in a fixed cell", "program": "dft", "known_error": "It wasn't checked against measurement; in our tests larger cells changed it by up to 0.52 eV, and may change it by more where the two atoms aren't neighbours or leave their sites."}, "notes": ["Two nearby atoms of unlike elements, from among Ba and Fe, were exchanged in an antiferromagnetic supercell of 60 atoms that repeats every 10.8 Å, and all atoms were relaxed in the fixed cell.", "The remaining notes are on the crystal's structure and ground state.", "In square sheets of Fe in tetrahedra, r²SCAN gives moments that are too large, and often a gap. Real crystals with such sheets are mostly metals, with smaller moments or, as in FeSe and LiFeAs, no magnetic order.", "r²SCAN can give a metal moments that are too large, or that the real one lacks, and can choose the wrong order."], "caution": "Some of these results are doubtful; see the notes after them.", "values": {"energy_to_exchange_two_nearby_atoms_eV": 5.98}, "structure": {"cell": {"a": 3.899, "c": 12.69}, "sites": [["Ba", "2a", 0, 0, 0], ["Fe", "4d", 0, 0.5, 0.25], ["P", "4e", 0, 0, 0.3472]], "relaxed_in": "r²SCAN", "starting_structure": "a measured one from the Crystallography Open Database"}, "ground_state": {"method": "r²SCAN", "program": "dft", "energy_above_hull_meV_per_atom": 0, "magnetic_order": "antiferromagnetic"}, "notes_on_the_results": {"notes": ["The cheapest pair that stays exchanged is Ba–Fe (5.44 Å), whose exchange takes 5.98 eV.", "The exchanged Fe ends 1.3 Å and the exchanged Ba ends 1.3 Å from the site that it was given, so the energy is that of what the swap turns into, and not of a plain pair of antisites. The distances that shorten by 0.4 Å or more, to under 3.6 Å, are 1 Ba–Ba from 3.72 to 3.32 Å, 1 Ba–Fe from 3.72 to 3.01 Å, 2 Fe–Fe from 3.72 to 2.50 Å, 2 Ba–Fe from 3.72 to 3.30 Å, 1 Ba–Fe from 3.90 to 3.30 Å, 1 Fe–P from 3.41 to 2.38 Å and 11 more, which may include new bonds. In all, 2 Fe, 1 Ba and 1 P move by 1.1 to 1.9 Å.", "The exchanged atoms' moments: Fe +3.1 μB, against +2.5 on its own site. Each is counted in a sphere whose size follows the atom's shortest bond, so part of a change can come from that. It has a net moment of 0.18 μB.", "A learned potential (PET-OMat) gave DFT its first guesses. It also pushed the atoms around this pair to look for other minima, and the lowest that it reached in that way led DFT to a higher form. Also relaxed: Ba–Fe (5.44 Å) from a pushed guess, 0.30 eV higher; Ba–Fe (5.34 Å), 0.45 eV higher. That comparison is only on the relaxation's coarser k-points. Ba–Fe (3.72 Å) doesn't count, since on relaxing one of the two atoms goes back to its own site. But the exchange of Ba–Fe (3.72 Å) then leaves another defect, with an atom of Fe 2.1 Å from the nearest Fe site. That takes only about 3.3 eV, on the relaxation's k-points and with no further check, so the crystal may disorder more easily than its swap suggests.", "The remaining notes are on the crystal's structure and ground state.", "Its volume ends 5% larger than in the measured structure from which it began, which is beyond the usual error.", "In its magnetic order, a distortion strains the crystal by up to 1.8%, which is averaged out in the structure that is given."]}, "run_times": {"this_property": ["The learned potential PET-OMat, relaxations of a supercell with an antisite pair, 2 runs (60 atoms): 44 s (2 defect positions) and 46 s (1 defect position) on 16 vCPUs (AMD EPYC).", "r²SCAN relaxation in a fixed cell, 5 runs (60 atoms, 16 k-points, spin-polarised): from 2.1 min (5 steps) to 11 min (25 steps) on 16 vCPUs (AMD EPYC), summing to 24 min.", "r²SCAN single point, 6 runs (spin-polarised): from 74 s (10 atoms, 864 k-points) to 10 min (60 atoms, 144 k-points) on 16 vCPUs (AMD EPYC), summing to 19 min.", "r²SCAN single point (10 atoms, 96 k-points, spin-polarised): 11 s on 4 vCPUs (AMD EPYC).", "Together these used 12 vCPU-hours.", "Its runs, timed or not, include those on the perfect crystal."]}}